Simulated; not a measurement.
{"formula": "Ag2MgSnTe4", "space_group": "I-42m", "property": "phonon spectrum", "method": {"name": "harmonic phonons by finite displacements in r²SCAN+rVV10", "program": "The DFT code for the forces and phonopy 4.13 for the interpolation, with our own scripts for the force constants and sums", "known_error": "In our tests of r²SCAN on insulators without moments, the highest optical frequency at Γ, without any longitudinal shift, was typically 1.3% from the measured one (91 crystals) and the entropy at 298 K 1.2% (62), with nine in ten within about 6 and 4%, but one soft polar mode was 30% too low."}, "notes": ["The force constants are from frozen waves at 4 distinct wavevectors, on a superlattice that is at least 12 Å across.", "The LO–TO splitting is from Born charges and ε∞ found by perturbation theory with r²SCAN.", "The optical frequencies at Γ are without the shift of the longitudinal modes.", "The sums over the modes are given whether or not the crystal survives to each temperature, and leave out anharmonicity and thermal expansion.", "An instability between the calculated wavevectors could be missed, as could a weak one to a uniform strain.", "The Debye temperature is that of a Debye spectrum with the same mean frequency, and can lie far from the usual one, which rests on the sound waves.", "The dispersion's lines are in the reciprocal axes of the conventional cell, and run from Γ up to the wave that doubles the primitive cell. A point with * is interpolated, which is least sure for the lowest branches, and can make a real mode imaginary. At ζ = 0 the longitudinal modes have their shift for that direction.", "Wavevectors q are in the reciprocal axes of the conventional cell.", "The values leave out spin–orbit coupling.", "The remaining notes are on the crystal's structure and ground state.", "The ground state's two gaps alone don't show whether spin–orbit coupling has inverted the bands.", "r²SCAN+rVV10 puts Cu's and Ag's filled d levels too high, so such a compound's gap is typically 0.6 to 1.1 eV too narrow, and can close.", "With spin–orbit coupling a gap in r²SCAN+rVV10 is usually too narrow, unless the bands are inverted, so it needn't be nearer the real one than the gap without."], "caution": "The crystal's structure or ground state is in some doubt; see the notes after the results.", "structure": {"cell": {"a": 6.396, "c": 12.93}, "sites": [["Ag", "4d", 0, 0.5, 0.25], ["Mg", "2a", 0, 0, 0], ["Sn", "2b", 0, 0, 0.5], ["Te", "8i", 0.2478, 0.2478, 0.3726]], "relaxed_in": "r²SCAN+rVV10", "starting_structure": "a calculated one, made by putting other elements into a structure from the Materials Project or the Crystallography Open Database and relaxing it with the learned potential PET-OMat"}, "values": {"has_imaginary_modes": false, "highest_frequency_cm-1": 260, "optical_frequencies_at_gamma_cm-1": [28, 28, 32, 52, 52, 63, 108, 119, 119, 120, 120, 133, 134, 134, 150, 176, 176, 182, 229, 229, 255], "highest_longitudinal_frequency_at_gamma_cm-1": 260, "frequencies_at_zone_boundary_cm-1": {"q = (0, 0, 1)": [17, 24, 24, 38, 38, 40, 40, 49, 73, 75, 121, 121, 129, 130, 134, 134, 135, 144, 178, 178, 185, 231, 231, 259], "q = (1/2, 1/2, 0)": [18, 24, 29, 29, 30, 39, 46, 49, 93, 95, 104, 105, 129, 133, 135, 139, 139, 143, 178, 180, 186, 229, 232, 255], "q = (1/2, 0, 1/2)": [26, 27, 33, 34, 46, 47, 52, 64, 75, 92, 103, 108, 122, 131, 134, 136, 143, 143, 179, 179, 183, 232, 238, 242]}, "dispersion_cm-1": {"(ζ, 0, 0)": {"ζ = 0": [0, 0, 0, 28, 28, 32, 52, 52, 63, 108, 119, 119, 120, 120, 133, 134, 137, 150, 176, 181, 182, 229, 241, 255], "ζ = 1/4*": [18, 22, 31, 34, 35, 42, 48, 51, 64, 108, 109, 111, 121, 126, 133, 135, 139, 149, 177, 180, 182, 230, 241, 248], "ζ = 1/2*": [24, 30, 30, 35, 45, 47, 51, 65, 74, 96, 96, 113, 120, 131, 133, 139, 140, 144, 179, 180, 183, 232, 239, 241], "ζ = 3/4*": [21, 26, 28, 40, 42, 44, 46, 56, 76, 81, 109, 119, 125, 133, 134, 136, 138, 143, 179, 181, 183, 231, 234, 251], "ζ = 1": [17, 24, 24, 38, 38, 40, 40, 49, 73, 75, 121, 121, 129, 130, 134, 134, 135, 144, 178, 178, 185, 231, 231, 259]}, "(ζ, ζ, 0)": {"ζ = 0": [0, 0, 0, 28, 28, 32, 52, 52, 63, 108, 119, 119, 120, 120, 133, 134, 137, 150, 176, 181, 182, 229, 241, 255], "ζ = 1/8*": [11, 16, 28, 29, 32, 36, 50, 50, 64, 108, 112, 114, 122, 124, 133, 134, 138, 150, 177, 181, 182, 229, 241, 252], "ζ = 1/4*": [18, 29, 31, 35, 37, 43, 45, 50, 71, 102, 109, 110, 122, 128, 134, 135, 141, 147, 178, 180, 183, 231, 238, 248], "ζ = 3/8*": [21, 25, 33, 33, 38, 38, 44, 48, 84, 97, 106, 107, 126, 131, 134, 138, 142, 142, 179, 179, 185, 232, 233, 252], "ζ = 1/2": [18, 24, 29, 29, 30, 39, 46, 49, 93, 95, 104, 105, 129, 133, 135, 139, 139, 143, 178, 180, 186, 229, 232, 255]}, "(0, 0, ζ)": {"ζ = 0": [0, 0, 0, 28, 28, 32, 52, 52, 63, 111, 119, 119, 120, 120, 133, 134, 134, 150, 176, 176, 186, 229, 229, 260], "ζ = 1/4*": [10, 10, 20, 29, 29, 30, 51, 51, 61, 107, 120, 120, 121, 121, 133, 134, 134, 150, 177, 177, 185, 229, 229, 260], "ζ = 1/2*": [18, 18, 25, 32, 32, 40, 47, 47, 56, 99, 120, 120, 124, 125, 134, 134, 134, 148, 177, 177, 185, 230, 230, 260], "ζ = 3/4*": [19, 22, 22, 36, 36, 43, 43, 51, 59, 88, 121, 121, 128, 128, 134, 134, 134, 146, 178, 178, 185, 231, 231, 259], "ζ = 1": [17, 24, 24, 38, 38, 40, 40, 49, 73, 75, 121, 121, 129, 130, 134, 134, 135, 144, 178, 178, 185, 231, 231, 259]}}, "density_of_states": {"bin_width_cm-1": 20, "percent_of_modes": [1, 18, 14, 3, 5, 9, 19, 6, 7, 6, 0, 8, 4]}, "mean_frequency_cm-1": 115, "mean_frequency_by_element_cm-1": {"Ag": 80, "Mg": 216, "Sn": 128, "Te": 103}, "debye_temperature_of_the_mean_frequency_K": 220, "widest_gap_cm-1": 43, "branch_groups": [{"branches": 18, "range_cm-1": [0, 150], "kinetic_energy_percent": {"Te": 58, "Ag": 33}}, {"branches": 3, "range_cm-1": [176, 186], "kinetic_energy_percent": {"Sn": 56, "Te": 43}}, {"branches": 3, "range_cm-1": [229, 260], "kinetic_energy_percent": {"Mg": 87, "Te": 12}}], "zero_point_energy_meV_per_atom": 21.3, "vibrational_free_energy_meV_per_atom": {"50 K": 19, "100 K": 11, "200 K": -20, "298 K": -63, "600 K": -236, "1000 K": -527}, "vibrational_entropy_J_per_K_mol_atoms": {"50 K": 10.5, "100 K": 21.7, "200 K": 36.6, "298 K": 46.1, "600 K": 63.2, "1000 K": 75.9}, "isochoric_heat_capacity_J_per_K_mol_atoms": {"50 K": 12.4, "100 K": 19.3, "200 K": 23.2, "298 K": 24.1, "600 K": 24.7, "1000 K": 24.9}, "isochoric_specific_heat_at_298_K_J_per_g_K": 0.222, "mean_on_site_force_constant_N_per_m": {"Ag": 54, "Mg": 72, "Sn": 144, "Te": 103}, "rms_displacement_along_one_axis_at_298_K_Å": {"Ag": 0.2, "Mg": 0.157, "Sn": 0.13, "Te": 0.149}, "rms_displacement_along_one_axis_at_0_K_Å": {"Ag": 0.056, "Mg": 0.066, "Sn": 0.042, "Te": 0.045}, "rms_displacement_by_axis_at_298_K_Å": {"Ag": {"c": 0.206, "perpendicular to c": 0.197}, "Mg": {"c": 0.167, "perpendicular to c": 0.151}, "Sn": {"c": 0.128, "perpendicular to c": 0.131}, "Te": {"c": 0.14, "perpendicular to c": 0.153}}}, "ground_state": {"method": "r²SCAN+rVV10", "program": "dft", "energy_above_hull_meV_per_atom": 42, "magnetic_order": "none"}, "notes_on_the_results": {"notes": ["The zone's boundary is listed only where a wave doubles the cell. The softest mode there has 63% of its kinetic energy on Ag and 37% on Te. Ag moves furthest.", "The remaining notes are on the crystal's structure and ground state.", "Another structure of this formula, one from Alexandria in space group I-4, lies 8 meV per atom below the crystal."]}, "run_times": {"this_property": ["r²SCAN+rVV10 single point (8 atoms, 256 k-points): 25 s on 4 vCPUs (AMD EPYC).", "r²SCAN+rVV10 single point, 34 runs: from 21 s (8 atoms, 256 k-points) to 1.7 min (16 atoms, 128 k-points) on 16 vCPUs, summing to 25 min.", "r²SCAN DFPT permittivity and Born charges with their ground state (8 atoms, 147 k-points, further k-points of its own for the field's response): 4.0 min on 4 vCPUs (Intel Xeon Platinum 8375C).", "phonopy, phonon spectrum and thermal properties from given force constants (8 atoms): 3 s on 4 vCPUs (AMD EPYC).", "phonopy, phonon density of states from given force constants (8 atoms): 2 s on 4 vCPUs (AMD EPYC).", "phonopy, phonon dispersion from given force constants (8 atoms): 2 s on 4 vCPUs (AMD EPYC).", "Together these used 7.0 vCPU-hours."]}}